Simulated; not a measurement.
{"formula": "PbPtO2", "space_group": "Imma", "property": "band gap", "method": {"name": "HSE06, without phonons or spin–orbit coupling, but for the values that name the coupling", "program": "dft", "known_error": "We have no test on such crystals, and in our tests on nine compounds of Pd, Pt or Ir without moments, none an oxide, fluoride or chloride, HSE06 missed the measured gap by 0.3 eV on average, either way."}, "notes": ["The change that spin–orbit coupling makes to the gap is from HSE06 made self-consistent with it.", "Coordinates of k are in the reciprocal axes of the conventional cell.", "The remaining notes are on the crystal's structure and ground state.", "The ground state's two gaps alone don't show whether spin–orbit coupling has inverted the bands."], "caution": "Some of these results are doubtful; see the notes after them.", "values": {"band_gap_eV": 0.88, "gap_type": "direct", "valence_top_at": "zone-boundary point k = (0, 1, 0)", "conduction_bottom_at": "zone-boundary point k = (0, 1, 0)", "least_direct_gap_eV": 0.88, "band_gap_with_spin_orbit_eV": 0.75, "least_direct_gap_with_spin_orbit_eV": 0.75}, "structure": {"cell": {"a": 5.424, "b": 9.566, "c": 4.753}, "sites": [["Pb", "4e", 0, 0.25, 0.4733], ["Pt", "4a", 0, 0, 0], ["O", "8g", 0.25, 0.5995, 0.25]], "relaxed_in": "r²SCAN", "starting_structure": "a calculated one from the Alexandria database"}, "ground_state": {"method": "r²SCAN", "program": "dft", "energy_above_hull_meV_per_atom": 10, "band_gap_eV": 0.39, "band_gap_with_spin_orbit_eV": 0.27, "magnetic_order": "none"}, "notes_on_the_results": {"notes": ["In so narrow a gap the coupling may have inverted the bands, which this calculation doesn't check."]}, "run_times": {"this_property": ["HSE06 single point with band energies (8 atoms, 135 k-points, bands at 3 k-points): 24 s on 16 vCPUs (Intel Xeon).", "HSE06 single point (8 atoms, 135 k-points): 25 s on 16 vCPUs (Intel Xeon).", "HSE06+SOC single point with band energies, 2 runs (8 atoms, 135 k-points): 3.1 min (bands at 4 k-points) and 3.2 min (bands at 1 k-point) on 16 vCPUs (Intel Xeon).", "Together these used 1.9 vCPU-hours."]}}